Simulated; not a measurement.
{"formula": "NdPO4", "space_group": "P2_1/c", "property": "the electronic and static permittivities, Born charges and optical vibrations at Γ", "method": {"name": "the dielectric response, starting from the crystal as relaxed in PBE", "program": "our DFT code", "run_in": "PBE", "as_run": ["Our DFT code calculated the response to a field and the vibrations at Γ by perturbation theory in PBE, for the relaxed crystal."], "by_quantity": ["birefringence: PBE, of the electrons alone, at long wavelengths; in size", "refractive index: PBE, of the electrons alone, at long wavelengths"], "in_general": "Perturbation theory gives the electronic permittivity and, except in most magnets, the Born charges. Where it can't take the ground state's functional, another stands in. Harmonic vibrations give the ions' part. Against measurements, r²SCAN's electronic permittivity was typically 5% off (HSE06's 2%), at worst 31% high or 66% low, and the top frequency 3%. Across 120 crystals, r²SCAN's static permittivity was typically 4% off below 20, and 21% above. Our DFT code gives the electrons' response and force constants. A repeat uses VASP. Our own scripts take slopes where runs give only forces or Berry phases, impose symmetry and sum rules, find the modes, and apply Gonze and Lee's formulas.", "caveats": ["Our PAW files hold the 4f electrons of Nd in the core, as those of a trivalent ion, so its 4f moments and levels are left out unless a method treats that shell by name."]}, "notes": ["Our DFT code calculated the response to a field and the vibrations at Γ by perturbation theory in PBE, for the relaxed crystal."], "structure": {"cell": {"a": 6.455, "b": 7.053, "c": 8.209, "beta": 125.76}, "sites": [["Nd", "4e", 0.1878, 0.1567, 0.2848], ["P", "4e", 0.3079, 0.6607, 0.1973], ["O", "4e", 0.1166, 0.669, 0.6183], ["O", "4e", 0.1875, 0.5041, 0.2504], ["O", "4e", 0.3388, 0.6012, 0.0301], ["O", "4e", 0.4156, 0.2105, 0.125]], "relaxed_in": "PBE", "starting_structure": "a measured one from the Crystallography Open Database"}, "values": {"electronic_permittivity": 3.5, "static_permittivity": 12.1, "refractive_index": 1.87, "birefringence": 0.083, "lowest_optical_vibration_at_Γ_in_cm⁻¹": 84, "highest_vibration_at_Γ_without_the_longitudinal_shift_in_cm⁻¹": 1050, "highest_vibration_at_Γ_with_the_longitudinal_shift_in_cm⁻¹": 1125}, "notes_on_the_results": {"notes": ["Electronic permittivity ε∞, with the ions held: 3.40 along b, and from 3.39 to 3.71 in the plane of a and c, with a mean of 3.50. Well below the gap and above the vibrations, the mean gives a refractive index of 1.870, and the birefringence is 0.083.", "Born charges in e, as means over directions: Nd +4.13, P +3.56 (principal values +3.19, +3.32 and +4.16), O1 −1.94 (principal values −2.60, −1.72 and −1.51), O2 −1.93 (principal values −2.86, −1.90 and −1.03), O3 −1.93 (principal values −2.76, −1.84 and −1.19), O4 −1.89 (principal values −2.71, −1.94 and −1.01).", "Static permittivity, with the ions free and the cell held: 10.9 along b, and from 11.4 to 14.2 in the plane of a and c, with a mean of 12.1. Of the 8.64 that the ions add to the mean, 1.46 comes from the vibration at 193 cm⁻¹ (kinetic energy 56% O and 39% Nd), 1.24 from that at 155 cm⁻¹ (64% O, 25% Nd and 11% P) and 1.21 from that at 170 cm⁻¹ (69% O and 22% Nd). The lowest vibration that adds 0.1 or more is at 89 cm⁻¹ (84% Nd and 12% O), and adds 0.14. The polar vibrations' mean frequency, weighted by what each adds and taken over inverse squares, is 171 cm⁻¹.", "Optical vibrations at Γ, without the longitudinal shift, run from 84 to 1050 cm⁻¹, and number 69. The lowest one's kinetic energy is 86% Nd and 11% O, and the highest one's 58% O and 42% P. With the field that a long polar wave brings, the highest frequency in any direction is 1125 cm⁻¹."]}, "run_times": {"this_calculation": ["Our DFT code, PBE DFPT Γ-point phonons, permittivity and Born charges with their ground state (24 atoms, 36 k-points): 4.3 min on 16 vCPUs (Intel Xeon)."]}}